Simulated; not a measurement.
{"formula": "BaLa2MnS5", "space_group": "I4/mcm", "property": "vacancy", "of": {"defect": "Mn vacancy", "charge": 0}, "method": {"name": "r²SCAN supercell, relaxed in a fixed cell", "program": "dft", "known_error": "In 25 pure metals the vacancy's energy was 0.3 eV from the measured one on average and up to 1.1 eV off, and five vacancies other than O's in compounds with a gap were 0.2 to 1.1 eV too low; no alloy or metallic compound was checked, and of magnetic compounds only two oxides, whose O vacancies were 0.3 and 0.9 eV too high."}, "notes": ["It is in an antiferromagnetic supercell of 72 atoms that repeats every 11.3 Å.", "In the compound the chemical potential of Mn is at most its element's, and wherever it is lower, the vacancy costs less by as much.", "Only the neutral defect was calculated, though in a crystal with a gap a charged one may cost less.", "The remaining notes are on the crystal's structure and ground state.", "r²SCAN can choose the wrong magnetic order, or give one to a crystal that really has none."], "caution": "The crystal's structure or ground state is in some doubt; see the notes after the results.", "structure": {"cell": {"a": 8.023, "c": 13.817}, "sites": [["Ba", "4a", 0, 0, 0.25], ["La", "8h", 0.1627, 0.6627, 0], ["Mn", "4b", 0, 0.5, 0.25], ["S", "4c", 0, 0, 0], ["S", "16l", 0.1514, 0.6514, 0.3646]], "relaxed_in": "r²SCAN", "starting_structure": "a measured one from the Crystallography Open Database"}, "values": {"formation_energy_with_its_atom_put_in_its_element_eV": 3.53, "the_same_with_no_atom_moved_eV": 4.27, "element_as": "antiferromagnetic δ-Mn (space group Im-3m, lower in r²SCAN than its usual form)", "change_of_net_moment_muB": 5.0}, "ground_state": {"method": "r²SCAN", "program": "dft", "energy_above_hull_meV_per_atom": 0, "magnetic_order": "antiferromagnetic"}, "notes_on_the_results": {"notes": ["Relaxing moves the nearest atoms: 4 S by between 0.52 Å inwards and 0.03 Å outwards. The only distance that shortens by 0.4 Å or more, to under 3.6 Å, is S–S, from 3.43 to 2.09 Å.", "The crystal's gap in r²SCAN is 1.59 eV, and the vacancy leaves no level deep in it, and no free electrons or holes.", "A learned potential (PET-OMat) gave DFT its first guess, and found no other low minimum by pushing the atoms around this vacancy. Three further starting structures for DFT had a new bond between two of the vacancy's anions, or one anion moved into the empty site. One of the first kind gave the lowest form. Also relaxed: the same site from its first guess, 0.14 eV higher (its largest move is Ba's 0.19 Å); the same site from a starting structure with bonded anions, 1.11 eV higher (its largest move is S's 0.94 Å and its shortest new contact is S–S at 2.13 Å).", "The remaining notes are on the crystal's structure and ground state.", "Without a U, the gap in r²SCAN of a compound with moments on an open d shell can be several times too narrow."]}, "run_times": {"this_property": ["The learned potential PET-OMat, relaxations of a supercell with a vacancy (71 atoms, 1 defect position): 28 s on 16 vCPUs (AMD EPYC).", "r²SCAN relaxation in a fixed cell, 5 runs (4 k-points, spin-polarised): from 41 s (71 atoms, 5 steps) to 2.1 min (71 atoms, 11 steps) on 16 vCPUs (AMD EPYC), summing to 6.1 min.", "r²SCAN single point, 5 runs (71 atoms, spin-polarised): from 24 s (4 k-points) to 50 s (8 k-points) on 16 vCPUs (AMD EPYC), summing to 2.9 min.", "r²SCAN single point, 2 runs (18 atoms, spin-polarised): 17 s (16 k-points) and 23 s (32 k-points) on 4 vCPUs (AMD EPYC).", "Together these used 2.6 vCPU-hours.", "Its runs, timed or not, include those on the perfect crystal, but not any shared ones behind its element's energy."]}}